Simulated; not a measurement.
{"formula": "Y3AlO6", "space_group": "Cmc2_1", "property": "point defect", "of": {"defect": "interstitial Y"}, "method": {"name": "r²SCAN supercell at one k-point, searched from several starting structures in PBEsol, corrected for its size, and set against HSE06's band edges", "program": "VASP 6.6.1, with our DFT code for the band edges and the permittivity, our DFT code for the search for higher spins, and pydefect 0.10.1 for the correction", "known_error": "This sort of defect wasn't checked systematically, but donors' levels deeper than 0.1 eV were 0.4 eV from measured ones on average, and anion vacancies' 0.6 eV; formation energies were 0.5 eV off for Schottky and Frenkel pairs, nearly all in halides, and a like calculation of neutral oxygen vacancies was 0.8 eV off."}, "notes": ["Charges from +3 to −1 were calculated, in a supercell of 80 atoms whose images lie 10.3 Å apart. There, at one mean-value k-point, away from Γ, VASP relaxed 14 defect structures with PBEsol, and then, with r²SCAN, the best at each charge that the defect held. A relaxation stops, often at its first step in the second functional, once it is predicted to gain under 4 meV more in the first or 8 meV in the second, and that gain is counted. One that runs out of steps may have up to 50 meV left. The size correction (after Kumagai and Oba) uses a static permittivity of 12.8 to 13.7 by axis.", "The remaining notes are on the crystal's structure and ground state.", "The gap in r²SCAN is typically 20 to 30% too narrow, by our tests."], "caution": "The crystal's structure or ground state is in some doubt; see the notes after the results.", "structure": {"cell": {"a": 8.818, "b": 11.051, "c": 5.355}, "sites": [["Y", "4a", 0, 0.1032, 0], ["Y", "8b", 0.1927, 0.3941, 0.0447], ["Al", "4a", 0, 0.3056, 0.5813], ["O", "4a", 0, 0.2864, 0.2539], ["O", "4a", 0, 0.4548, 0.7065], ["O", "8b", 0.153, 0.238, 0.7453], ["O", "8b", 0.1605, 0.0157, 0.2738]], "relaxed_in": "r²SCAN", "starting_structure": "a calculated one from the Materials Project"}, "values": {"host_band_gap_eV": 6.08, "stable_charges": [3, 2, 1, 0, -1], "transition_levels": [{"charges": "+3/+2", "above_valence_band_eV": 4.37, "below_conduction_band_eV": 1.71}, {"charges": "+2/+1", "above_valence_band_eV": 4.76, "below_conduction_band_eV": 1.31}, {"charges": "+1/0", "above_valence_band_eV": 5.12, "below_conduction_band_eV": 0.95}, {"charges": "0/-1", "above_valence_band_eV": 5.35, "below_conduction_band_eV": 0.73}], "formation_energy_with_fermi_level_at_valence_band_top_eV": {"+3": -6.2, "+2": -1.84, "+1": 2.93, "0": 8.05, "-1": 13.4}, "formation_energy_with_fermi_level_in_mid_gap_eV": 2.91, "growth_for_these_energies": {"favours_the_defect": "most", "chemical_potentials_from_elements_at_0_K_eV": {"Y": -1.36}, "in_equilibrium_with": ["the phases into which the crystal would decompose, in its place", "solid Y₂O₃ from the Materials Project", "solid YAlO₃ from the Materials Project", "solid YAl₂ from the Materials Project"]}, "opposite_growth": {"chemical_potentials_from_elements_at_0_K_eV": {"Y": -8.03}, "in_equilibrium_with": ["the phases into which the crystal would decompose, in its place", "O₂ gas at 1000 K and 1 bar", "solid Y₂O₃ from the Materials Project"], "adds_to_formation_energy_eV": 6.67}, "unpaired_electrons": {"+3": 0, "+2": 1, "+1": 2, "0": 1, "-1": 2}, "capture_of_a_carrier": {"charge_before": 2, "captures": "hole", "zero_phonon_line_eV": 4.37, "relaxation_energy_eV": 0.88, "mean_phonon_energy_meV": 61, "huang_rhys_factor": 14.5, "classical_barrier_to_nonradiative_capture_eV": 3.43, "emission_peak_if_radiative_eV": 3.48, "emission_width_at_300_K_eV": 0.6}}, "ground_state": {"method": "r²SCAN", "program": "our DFT code", "energy_above_hull_meV_per_atom": 15, "magnetic_order": "none"}, "notes_on_the_results": {"notes": ["Aligned by the mean electrostatic potential, HSE06's valence-band top lies 0.76 eV below r²SCAN's, and its conduction-band bottom 0.21 eV above r²SCAN's, whose gap is 5.10 eV with the supercell's settings. Unless it is said below, a deep level stays put while those edges move, so its depth changes by that edge's shift.", "At a charge of +3, it has 6 O at 2.10 to 2.51 Å, and one Al atom has moved 1.5 Å away from it. At a charge of +2, with one unpaired electron and 68% of the atoms' spin on two Y, it has 7 O at 2.19 to 2.64 Å, and one Al atom has moved 1.5 Å away from it. At a charge of +1, with two unpaired electrons and 42% of the atoms' spin on one Y, it has 7 O at 2.26 to 2.37 Å, 1 Al at 2.49 Å and 1 Y at 2.71 Å. At a charge of 0, with one unpaired electron and 68% of the atoms' spin on two Y, it has 7 O at 2.25 to 2.37 Å, 1 Al at 2.49 Å and 1 Y at 2.71 Å. At a charge of −1, with two unpaired electrons and 45% of the atoms' spin on two Y, it has 7 O at 2.26 to 2.37 Å, 1 Al at 2.54 Å and 1 Y at 2.74 Å.", "These energies put the crystal 15 meV per atom above its competing phases of other formulas, which is within the functional's error, so it is taken as level with them, which narrows the chemical potentials' range or fixes them. From its element at 0 K, whatever else that would form, it costs 1.36 eV less.", "Where a closed shell's last filled and first empty orbitals lay close in energy and were at least partly localised, our DFT code relaxed it in r²SCAN both without spin and as a triplet. For the charge of −1, where they lay 0.51 eV apart, the triplet was then relaxed in VASP too, and there it lies 0.27 eV lower than the closed shell, and so takes its place. No state with opposed spins and no net moment was sought.", "At a charge of +2 the defect can capture a hole from the valence-band top, which frees 4.37 eV. The atoms then move, by 2.8 amu^½ Å in mass-weighted distance, and give 0.88 eV to phonons, so the emission peaks at 3.48 eV. Of that relaxation, 0.35 eV is the correction for the cell's size, mostly for the ions' polarisation beyond it. The motion and its forces are only those within the cell. By the forces that set off that motion, the phonons' mean energy is 61 meV, and so the Huang–Rhys factor is 14. That makes the band 0.55 eV wide at half its height in the cold, and 0.60 eV at 300 K. The two states' parabolas cross 3.4 eV up, which is the classical barrier to capture without light. Any error in HSE06's gap passes into these energies. Stiff modes rule the phonons' mean energy, so the Huang–Rhys factor is a lower bound. The hole is taken from its band's edge, though by this method it first traps itself in this crystal, by 0.62 eV, which would lower the zero-phonon line by as much. In our tests in GaN, this method's emission peaks were 0.15 to 0.9 eV too low.", "O₂ is taken as no richer than at 1000 K and 1 bar, and all else is at 0 K. With the Fermi level less than 2.07 eV above the valence-band top its energy is below zero, so it would form until it had pushed the Fermi level back.", "By this method, the last electron at a charge of −1 is bound hardly more deeply, if at all, than one that traps itself in the perfect crystal, which gains 0.61 eV with its self-interaction avoided. So it may belong or pass to the host, and that charge may not be stable. The charge 0 is stable by only 0.11 eV, which is within this method's error, so it may not be stable at all. Each charge's spin was chosen at a k-point that splits degenerate levels, and in PBEsol unless another came close there or a triplet was run as above, so a higher one may be the true one. Only its likeliest places were calculated, so a lower one may have been missed. Only the nearest neighbours are listed, so longer bonds may be left out. Where Y has a partly filled d shell, its levels are less sure, since r²SCAN misplaces such a shell. HSE06 often makes so wide a gap too narrow, by a few tenths of an eV or, in the widest, by over 2 eV, so levels may lie further from one edge or both than is given, and one just inside the true gap may be missed. The edges' error also passes into the formation energies of charged states, and of those with a shallow or localised carrier.", "The remaining notes are on the crystal's structure and ground state.", "Learned potentials relaxed some other structures of this formula and put them higher, and DFT didn't calculate them, so one may still be lower."]}, "run_times": {"this_property": ["Our DFT code, r²SCAN single point (20 atoms, 48 k-points): 19 s on 4 vCPUs (Intel Xeon Platinum 8488C).", "Our DFT code, HSE06 single point with band energies (20 atoms, 36 k-points, bands at 5 k-points): 1.9 min on 16 vCPUs (AMD EPYC).", "Our DFT code, r²SCAN single point with band energies (20 atoms, 90 k-points, bands at 4 k-points): 14 s on 4 vCPUs (AMD EPYC 9R45).", "Our DFT code, r²SCAN DFPT Γ-point phonons, permittivity and Born charges with their ground state (20 atoms, 48 k-points, further k-points of its own for the field's response): 39 s on 16 vCPUs (AMD EPYC).", "pydefect, finite-size charge corrections, 21 runs: 2 to 3 s each on 4 vCPUs, summing to 45 s.", "Our DFT code, r²SCAN relaxation of a supercell's atoms, to compare its spins, 2 runs (81 atoms, 1 k-point): 98 s (3 steps) and 9.8 min (spin-polarised, 7 steps) on 4 vCPUs (Intel Xeon).", "Its runs, timed or not, include those on the perfect crystal, and any on an element, but not those behind its hull of competing phases."]}}